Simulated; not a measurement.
{"formula": "MnNi2Ir6", "space_group": "P-1", "property": "plasma frequency and Fermi velocity", "method": {"name": "r²SCAN", "program": "The DFT code and BoltzTraP2 26.3.1", "known_error": "In our tests on 28 metals, its plasma frequencies missed the measured ones by 13% in the median and were mostly too high, most of all in the magnets Fe and FeSn, at 1.7 and 2.6 times the measured."}, "notes": ["BoltzTraP2 interpolated the bands from 3469 irreducible k-points. The sums over the Fermi surface are at 300 K, without spin–orbit coupling. The plasma frequency is Drude's, unscreened. All electrons are taken to have one mean free path λ, which isn't calculated. Correlations that make electrons heavier are left out.", "These are the figures of the magnetic order that is given, and can change much with that order.", "The remaining notes are on the crystal's structure and ground state.", "r²SCAN can give a metal moments that are too large, or that the real one lacks, and can choose the wrong order."], "values": {"plasma_frequency_eV": 3.22, "rms_fermi_velocity_1e5_m_per_s": 2.49, "resistivity_times_mean_free_path_1e-16_ohm_m2": 12.8, "lowest_plasma_frequency_eV": 2.39, "highest_plasma_frequency_eV": 3.94, "resistivity_times_mean_free_path_along_best_axis_1e-16_ohm_m2": 9.02, "resistivity_times_mean_free_path_along_worst_axis_1e-16_ohm_m2": 20.7}, "structure": {"cell": {"a": 5.383, "b": 7.02, "c": 7.033, "alpha": 68.62, "beta": 78.87, "gamma": 78.7}, "sites": [["Mn", "2i", 0.0811, 0.1656, 0.0103], ["Ni", "2i", 0.0262, 0.719, 0.6705], ["Ni", "2i", 0.4745, 0.2785, 0.3274], ["Ir", "2i", 0.1382, 0.612, 0.3331], ["Ir", "2i", 0.1948, 0.0598, 0.6588], ["Ir", "2i", 0.2469, 0.5008, 0.0007], ["Ir", "2i", 0.3034, 0.94, 0.3404], ["Ir", "2i", 0.3604, 0.3894, 0.6669], ["Ir", "2i", 0.4154, 0.8374, 0.996]], "relaxed_in": "r²SCAN", "starting_structure": "a calculated one from the Alexandria database"}, "ground_state": {"method": "r²SCAN", "program": "dft", "energy_above_hull_meV_per_atom": 43, "magnetic_order": "antiferromagnetic"}, "notes_on_the_results": {"notes": ["The plasma frequency is 3.94 eV at 7° from a, 3.15 at 13° from the normal to the ac plane and 2.39 at 14° from c, with a root mean square of 3.22. On their own k-mesh, these sums have 0.86 states per eV and atom at the Fermi level.", "The resistivity times λ is 9.02 × 10⁻¹⁶ Ω m² at 7° from a, 13.4 at 14° from the normal to the ac plane and 20.7 at 14° from c, with a harmonic mean of 12.8."]}, "run_times": {"this_property": ["r²SCAN single point with band energies, 21 runs (18 atoms, 392 k-points, spin-polarised): from 3.5 min (bands at 306 k-points) to 15 min (bands at 320 k-points) on 16 vCPUs (Intel Xeon), summing to 2.3 h.", "BoltzTraP2, band interpolation and Boltzmann transport, 3 runs (18 atoms, 32 bands): from 10 s (164 irreducible k-points) to 14 s (1,226 irreducible k-points) on 4 vCPUs (AMD EPYC), summing to 34 s.", "BoltzTraP2, band interpolation and Boltzmann transport (18 atoms, 32 bands, 3,469 irreducible k-points): 35 s on 32 vCPUs (AMD EPYC).", "Together these used 36 vCPU-hours."]}}